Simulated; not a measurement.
{"formula": "CaVO2", "space_group": "R-3m", "property": "quasiparticle band gap", "method": {"name": "G₀W₀ from r²SCAN, without phonons or spin–orbit coupling, but for the values that name the coupling", "program": "VASP 6.6.1", "known_error": "In our tests on 16 magnetic insulators of 3d metals, G₀W₀ from r²SCAN missed the measured gap, mostly an optical one, by 0.35 eV on average and by 1.1 at worst, and was usually too narrow."}, "notes": ["The d orbitals of V are filled as in the ground state, but neither r²SCAN nor G₀W₀ has a U.", "Whether the gap is direct is judged in the zone of the magnetic cell, which is 4 times as large as the crystal's primitive cell and folds its bands.", "Excitations within a partly filled d shell can absorb light far below this gap.", "VASP gives the quasiparticle levels, in the ground state's magnetic order, and our own scripts extrapolate them in k-points and basis and interpolate them between k-points.", "The remaining notes are on the crystal's structure and ground state.", "r²SCAN+U can choose the wrong magnetic order, or give one to a crystal that really has none."], "caution": "Some of these results are doubtful; see the notes after them.", "values": {"band_gap_eV": 2.87, "gap_type": "indirect, but nearly direct", "least_direct_gap_eV": 2.91, "numerical_error_eV": 0.1, "band_gap_with_spin_orbit_eV": 2.87, "band_gap_in_r²SCAN_eV": 2.01, "quasiparticle_weight_at_valence_top": 0.67, "quasiparticle_weight_at_conduction_bottom": 0.79}, "structure": {"cell": {"a": 3.229, "c": 15.419}, "sites": [["Ca", "3a", 0, 0, 0], ["V", "3b", 0, 0, 0.5], ["O", "6c", 0, 0, 0.2422]], "relaxed_in": "r²SCAN+U (U = 1 eV on V)", "starting_structure": "a calculated one from the Open Quantum Materials Database"}, "ground_state": {"method": "r²SCAN+U", "program": "our DFT code", "energy_above_hull_meV_per_atom": 26, "band_gap_eV": 2.55, "magnetic_order": "antiferromagnetic"}, "notes_on_the_results": {"notes": ["Other k-points, in another valley or along a flat band, lie so near an edge in energy that whether the gap is direct is too close to tell.", "By their charge within the atoms' spheres, the states at the top are 79% V d, and those at the bottom 27% Ca s and 16% O s. An empty d level lies within the error of the bottom, so which kind of state is lowest is too close to tell. In these runs r²SCAN's own gap is 2.01 eV, and these two states lie 2.38 eV apart in it. The electrons' permittivity ε∞, in the RPA on r²SCAN's orbitals, is 5.2 on the finest mesh. The quasiparticles' weights Z are 0.67 at the top and 0.79 at the bottom.", "Convergence: meshes of 4, 8 and 20 k-points, with the screening and the empty bands cut off at 100 eV, put the two edge states 2.62 eV apart. Extrapolating the mesh changes that by 0.00 eV, and extrapolating the basis by +0.24 eV. These steps are numerical, and only their sum is G₀W₀'s gap. The basis's effect was found on a coarse mesh, with cutoffs of up to 320 eV, and carried to these states by a fit on their orbitals. The gap's numerical error is about ±0.10 eV, mostly from the basis.", "With spin–orbit coupling and the spins along c, the gap is 2.87 eV. The shifts are those of like states in PBEsol+U, at the edges' k-points and others near them in energy. They are found in a fixed potential, so any reordering of the d orbitals is left out. Self-consistent r²SCAN+U was tried first, but didn't finish, or didn't reach this state or find its like levels.", "The remaining notes are on the crystal's structure and ground state.", "The lowest calculated mixture of competing phases rests on the fitted energy of V, with which that metal's compounds are usually off by 0.1 eV for each of its atoms, and seldom by over 0.3. Alloys and other metal-rich compounds of V are left out in r²SCAN+U, and one of them might lower the mixture.", "In rougher runs, whose k-points may differ, another magnetic order lies only 0.8 meV per V above the one that is given, and has a gap in r²SCAN+U that is about 0.4 eV narrower.", "A non-collinear magnetic order, of which none was calculated, is likely to be lower.", "In its magnetic order, a distortion strains the crystal by up to 0.4% and shifts atoms by up to 0.03 Å, which is averaged out in the structure that is given."]}, "run_times": {"this_property": ["Our DFT code, r²SCAN+U single point with band energies (16 atoms, 216 k-points, bands at 5 k-points, spin-polarised): 12 s on 16 vCPUs (AMD EPYC)."]}}